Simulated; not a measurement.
{"formula": "RaTl2Po2", "space_group": "R-3m", "property": "relaxed structure and formation energy", "method": {"name": "r²SCAN+rVV10", "program": "our DFT code", "known_error": "On compounds with a large volume per atom in our tests, it missed measured formation enthalpies by 0.06 eV per atom and volumes by 1.7% on average."}, "notes": ["A learned potential took the relaxation's first steps, and DFT finished it. No distortion of lower symmetry was looked for, except any that an order of spins or orbitals brings, so the crystal may be unstable against one.", "The values with spin–orbit coupling rest on a further run, with no atom moved. All the others leave it out. In our tests on six compounds, our DFT code and VASP differed by 0.01 eV per atom on average in the coupling's effect on the formation energy.", "The hull is built from a list of measured and predicted phases of these elements, in the same method. Most of those were relaxed by a learned potential and then loosely by DFT, which in a few left the potential's cell as it was.", "Without spin–orbit coupling, which lowers free atoms of Tl, Pb, Bi and Po, the cohesive energy is too high.", "The density takes Po's mass number as 209.", "Our list of phases has no other structure of this formula, so none was compared.", "Nearly all the compounds of Po and Ra from which the hull is built are copies of like elements' compounds, so a missing competing phase is likelier than usual.", "Polonium and radium have no stable isotopes, so this crystal is radioactive.", "Without spin–orbit coupling, the gap in r²SCAN+rVV10 of a compound of Pb, Bi or Po can be far wider than the real one, as it is in PbTe and Bi₂Te₃.", "With spin–orbit coupling a gap in r²SCAN+rVV10 is usually too narrow, so it needn't be nearer the real one than the gap without."], "values": {"formation_energy_eV_per_atom": -0.831, "energy_above_hull_meV_per_atom": 12, "cohesive_energy_eV_per_atom": 3.08, "band_gap_eV": 1.49, "gap_is_direct": false, "least_direct_gap_eV": 1.83, "density_g_per_cm3": 8.47, "volume_Å3_per_atom": 41.27, "magnetic_order": "none", "formation_energy_with_spin_orbit_eV_per_atom": -0.744, "band_gap_with_spin_orbit_eV": 0.88, "least_direct_gap_with_spin_orbit_eV": 0.96, "dimensions_of_bonding": 3, "is_polar": false, "nearest_neighbours_Å": {"Tl–Po": 3.33, "Ra–Po": 3.64}, "neighbours": {"Ra": "6 Po at 3.64 Å [octahedron]", "Tl": "3 Po at 3.33 Å and 3 Tl at 3.40 Å", "Po": "3 Tl at 3.33 Å and 3 Ra at 3.64 Å"}, "lowest_mixture_of_other_formulas": [{"formula": "Tl2Po", "space_group": "P31m", "share_of_atoms": 0.6, "formation_energy_eV_per_atom": -0.234, "structure_is_by_analogy": true}, {"formula": "RaPo", "space_group": "Fm-3m", "share_of_atoms": 0.4, "formation_energy_eV_per_atom": -1.755, "structure_is_by_analogy": true}], "energy_above_that_mixture_meV_per_atom": 12}, "structure": {"cell": {"a": 5.021, "c": 28.35}, "sites": [["Ra", "3a", 0, 0, 0], ["Tl", "6c", 0, 0, 0.1981], ["Po", "6c", 0, 0, 0.4108]], "relaxed_in": "r²SCAN+rVV10", "before_relaxation": {"source": "a guess, made by putting other elements into another crystal's structure, with its cell estimated from like compounds, by learned potentials and a fit to DFT's volumes", "space_group": "R-3m", "cell": {"a": 5.068, "c": 29.852}, "sites": [["Ra", "3a", 0, 0, 0], ["Tl", "6c", 0, 0, 0.2018], ["Po", "6c", 0, 0, 0.4096]]}}, "notes_on_the_results": {"notes": ["The formation energy is relative to bcc Ra, hcp Tl and simple cubic Po.", "The relaxed crystal is itself among the listed phases, one built by analogy with a form of Tl₂BaTe₂.", "No moments survive from a start with parallel spins.", "The band gap is indirect, from Γ to the zone-boundary point k = (0.5, 0, 0.5). The least direct gap lies at a point near k = (0, 0.15, 1.06). Here k is in the reciprocal axes of the conventional cell."]}, "run_times": {"relaxation_and_ground_state": ["The learned potential PET-MAD, first guess at the structure, which DFT may not use (5 atoms): 16 s on 4 vCPUs (AMD EPYC).", "Our DFT code, r²SCAN+rVV10 single point, 2 runs (5 atoms): 15 s (32 k-points) and 35 s (49 k-points, spin-polarised) on 4 vCPUs (Intel Xeon).", "Our DFT code, r²SCAN+rVV10 relaxation (5 atoms, 49 k-points, 14 steps): 3.5 min on 4 vCPUs (Intel Xeon).", "Our DFT code, r²SCAN+rVV10 relaxation (5 atoms, 242 k-points, 9 steps): 38 s on 16 vCPUs (Intel Xeon).", "Our DFT code, r²SCAN+rVV10 single point with band energies, 3 runs (5 atoms, 49 k-points): from 19 s (bands at 22 k-points) to 27 s (bands at 36 k-points) on 4 vCPUs (Intel Xeon), summing to 68 s.", "Our DFT code, r²SCAN+rVV10+SOC single point with band energies (5 atoms, 32 k-points, bands at 11 k-points): 91 s on 4 vCPUs (Intel Xeon).", "Our DFT code, r²SCAN+rVV10+SOC single point with band energies (5 atoms, 32 k-points, with a search for the band edges over many further k-points): 95 s on 16 vCPUs (Intel Xeon).", "Together these used 64 vCPU-minutes."]}}